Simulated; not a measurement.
{"material": "amorphous SiO₂/largely crystalline HfO₂ with an oxide layer of 75% Te and 25% Dy", "family": "dipole layers between amorphous silica and largely crystalline hafnia", "design": {"dopant": "Te", "codopant": "Dy", "share": 25}, "added_cations_1e14_per_cm2": {"Dy": 1.81, "Te": 5.44}, "method": "Learned potentials made this structure. NEP89 quenched the two films, and PET-MAD relaxed them, and then, with every mass set to 25 u, melted the middle of the stack at 5000 K, held it at 3200 K for 4.5 ps, cooled it to 1400 K in 9 ps and then to 100 K, and relaxed it. r²SCAN in our DFT code at 500 eV (PAW, Γ point, dipole correction) then relaxed it for up to 12 steps, towards 0.12 eV/Å. Atoms tagged 0 stayed where the potentials put them, and those tagged 2 moved as one body. The undoped stacks' and crystalline oxides' values were calculated beforehand in our DFT code, with the same PAW files. A threshold shift is the vacuum step of a blank, which is the same stack with a layer of HfO₂, less this stack's. The learned potential is poor for open 4f shells, so it melted Y in place of Dy, and only the DFT relaxation tells the two apart. There Dy is trivalent, with its 4f electrons held in the core, so their levels are left out of the gap.", "check_against_measurements": "This method missed its check: for six elements, differences between mean shifts were 0.32 V off, where 0.25 was allowed and predicting no change gives 0.44. That supports a large change's direction, and not its size. The other quantities are unchecked. Measured with Dy alone, in other stacks: about −0.25 V from a 1 nm cap, of which an unknown share reached the interface (Van Elshocht et al., Journal of Vacuum Science and Technology B 27, 209, 2009). No measured shift was compared for Te.", "limits": "There is no silicon channel, gate metal or fixed charge, and the layer was put at the interface by hand. The potentials have no explicit long-range electrostatics. PET-MAD's energies favour large dipoles more than r²SCAN's do, so it probably exaggerates differences between layers. The slab's free faces can set its gap. The melt's height is fixed by an assumed volume for each oxide, which the added thickness mostly repeats.", "note": "This is one small glass. Its step scatters from glass to glass by 0.6 to 1.2 V, depending on the layer, so only the mean of many is a prediction. A state's shares are as our DFT code divides it among the atoms, and another division would give other shares.", "caution": "Some of these results are doubtful; see the notes after them.", "zero_of_the_shifts": "The blank only adds HfO₂ to HfO₂, which should shift nothing, yet its vacuum step lies 0.26 ± 0.05 V from that of the stack with no layer, for an unknown cause. So the zero of these shifts is unsure by about that much, and those from the blank were mostly more negative than the measured ones.", "threshold_shift_of_all_cells_V": {"mean": -0.775, "standard_error": 0.076, "cells": 127, "mean_from_the_stack_with_no_layer": -0.503}, "r2SCAN": {"vacuum_step_hafnia_less_silica_eV": -0.79, "slab_gap_eV": 3.355, "highest_filled_state_shares": {"Si": 0.0, "O": 0.94, "Hf": 0.06, "Te": 0.0, "Dy": 0.0}, "lowest_empty_state_shares": {"Si": 0.02, "O": 0.43, "Hf": 0.02, "Te": 0.51, "Dy": 0.02}, "threshold_shift_V": -0.815, "largest_force_left_eV_per_angstrom": 0.097, "dopants": {"Dy": {"effective_coordination_number": 5.09, "oxygen_bond_angstrom": 2.235, "share_of_its_oxygens_on_Si": 0.7, "share_of_its_oxygens_on_Hf": 0.2}, "Te": {"effective_coordination_number": 2.98, "oxygen_bond_angstrom": 1.896, "share_of_its_oxygens_on_Si": 0.28, "share_of_its_oxygens_on_Hf": 0.61}}, "Si_O_Si_bridges": 42, "oxygens_on_one_Si": 13, "O_O_bonds": 0}, "structure_from_the_learned_potentials": {"cell_angstrom": [10.5, 10.5, 30.0], "elements": "Si Si O O Si O O Si O Si Si Si O O O O Si Si O O O O Si O O O O O Si O Si O O O O O Si O Si O Si O O O O O O O O O Si O Si Si Si Si O Si O O O O O Si Si O O O O O O Si O Hf O Hf O O O O O O O O O Hf O Hf Hf O O O O O O Hf Hf O Hf Hf O O O O O O Hf Hf O Hf Hf Hf O O Hf O Hf O O Hf O Hf O O Hf Hf O Hf O O O O O O Hf O O O O Hf O Hf O O O O Te O Dy Te O Te Te O O Dy O Te O O O Te O O O O O", "tags": "01100001000110100010110101011010010101101011100000010111000111101101010122212111112121121221121211112112222111212221222222221211222111221122111111111111111111111111111", "positions_angstrom": [[4.136, 7.156, 6.377], [6.963, 9.003, 12.66], [6.002, 3.808, 10.324], [8.192, 3.64, 8.696], [0.783, 10.255, 6.029], [3.46, 0.611, 9.061], [5.888, 6.121, 8.596], [8.888, 6.925, 13.67], [10.328, 5.417, 7.974], [1.398, 2.364, 6.523], [1.23, 7.497, 5.948], [9.211, 1.232, 17.428], [8.601, 5.301, 13.794], [1.045, 3.868, 6.099], [3.642, 2.476, 10.545], [9.166, 0.664, 8.894], [3.33, 0.616, 7.454], [4.938, 7.411, 8.993], [4.993, 9.084, 19.184], [4.761, 0.127, 6.915], [4.287, 2.692, 18.809], [7.75, 0.578, 17.398], [5.347, 4.935, 7.574], [3.096, 0.852, 12.215], [4.253, 4.158, 8.483], [9.412, 2.267, 16.154], [7.31, 9.97, 7.13], [1.309, 7.242, 9.938], [9.167, 8.002, 10.953], [4.71, 5.647, 6.258], [7.594, 3.435, 10.223], [0.608, 2.029, 7.904], [0.932, 1.259, 5.394], [1.19, 1.389, 10.34], [3.703, 7.352, 7.936], [3.61, 4.95, 10.852], [5.804, 9.42, 7.199], [5.364, 8.996, 12.7], [9.206, 4.163, 12.804], [8.168, 1.87, 6.749], [0.29, 0.876, 9.057], [9.794, 10.191, 6.626], [9.09, 2.697, 13.519], [7.706, 8.677, 11.215], [2.526, 9.508, 10.816], [0.265, 6.257, 5.505], [1.03, 7.616, 7.578], [5.348, 8.243, 6.13], [2.071, 10.156, 7.048], [5.714, 8.797, 8.702], [7.937, 3.423, 7.122], [7.556, 1.894, 10.84], [8.584, 0.428, 7.373], [2.821, 0.969, 10.562], [4.381, 3.791, 10.039], [1.178, 8.869, 10.226], [6.418, 3.913, 6.945], [10.377, 4.962, 6.412], [2.784, 7.264, 5.521], [4.639, 7.296, 10.579], [0.742, 9.815, 8.994], [8.516, 4.204, 11.32], [6.039, 2.802, 13.321], [0.256, 6.779, 8.743], [4.24, 6.172, 11.694], [0.338, 4.427, 12.646], [2.973, 2.084, 6.824], [9.352, 7.338, 9.454], [0.846, 8.879, 5.178], [10.4, 9.041, 11.235], [8.918, 4.305, 6.167], [9.923, 1.836, 14.662], [3.584, 0.362, 24.758], [10.204, 7.36, 23.294], [6.07, 2.11, 22.994], [8.896, 5.474, 20.698], [6.068, 5.609, 23.001], [4.77, 7.456, 21.176], [6.597, 6.962, 17.484], [10.468, 0.183, 17.407], [1.869, 5.399, 19.598], [4.821, 0.517, 17.392], [0.819, 9.108, 23.002], [7.559, 0.187, 20.715], [0.816, 5.61, 23.008], [3.426, 5.828, 20.658], [4.388, 3.844, 21.095], [2.291, 2.111, 24.386], [8.463, 2.11, 20.698], [8.832, 3.859, 24.763], [8.793, 2.115, 22.799], [7.36, 4.077, 20.814], [2.104, 8.206, 14.481], [3.546, 2.117, 22.802], [1.505, 7.854, 17.395], [10.204, 3.86, 23.291], [6.46, 0.147, 18.883], [7.317, 0.125, 12.979], [5.884, 3.863, 19.471], [3.302, 1.985, 20.677], [6.069, 9.109, 22.999], [7.194, 4.346, 18.021], [6.772, 2.069, 19.459], [3.544, 9.108, 22.805], [3.582, 3.859, 24.761], [8.79, 5.609, 22.806], [2.29, 5.608, 24.391], [8.757, 8.982, 20.634], [10.387, 9.005, 19.46], [0.715, 0.471, 19.494], [2.29, 9.108, 24.389], [3.522, 9.274, 20.679], [8.832, 0.362, 24.753], [8.831, 7.36, 24.764], [7.539, 9.108, 24.387], [7.555, 7.129, 20.768], [10.207, 0.36, 23.286], [6.391, 3.858, 24.812], [3.541, 5.609, 22.804], [7.541, 2.111, 24.383], [3.581, 7.359, 24.759], [4.957, 0.36, 23.288], [6.394, 0.362, 24.812], [1.141, 3.858, 24.818], [6.125, 7.441, 19.429], [7.539, 5.608, 24.389], [10.107, 7.174, 21.183], [0.736, 7.075, 19.273], [1.144, 0.361, 24.812], [1.141, 7.362, 24.822], [6.391, 7.36, 24.815], [4.708, 0.525, 21.002], [7.544, 8.913, 18.998], [2.986, 6.912, 12.506], [4.953, 3.859, 23.287], [8.793, 9.106, 22.804], [9.885, 3.762, 21.178], [4.93, 5.715, 19.275], [0.819, 2.112, 22.999], [4.954, 7.358, 23.288], [6.482, 5.094, 15.468], [5.038, 4.391, 14.394], [2.338, 7.655, 20.488], [9.518, 1.86, 18.936], [5.284, 5.62, 12.761], [2.996, 4.051, 13.555], [2.176, 6.316, 14.234], [1.839, 2.116, 19.372], [0.319, 9.21, 15.704], [1.686, 2.988, 12.772], [2.426, 10.18, 16.028], [3.613, 1.957, 17.139], [3.152, 8.961, 17.252], [2.15, 0.257, 21.057], [9.4, 6.907, 12.116], [3.298, 9.269, 12.873], [4.544, 3.053, 15.924], [6.159, 1.396, 12.102], [9.979, 0.261, 14.483], [1.006, 2.413, 14.471], [9.884, 7.408, 14.81], [7.716, 5.648, 16.794], [9.969, 0.487, 21.14], [2.56, 9.901, 18.799], [9.566, 6.015, 18.878], [7.588, 7.937, 13.715], [3.775, 5.986, 15.127]]}, "structure_after_r2SCAN": {"cell_angstrom": [10.5, 10.5, 30.0], "elements": "Si Si O O Si O O Si O Si Si Si O O O O Si Si O O O O Si O O O O O Si O Si O O O O O Si O Si O Si O O O O O O O O O Si O Si Si Si Si O Si O O O O O Si Si O O O O O O Si O Hf O Hf O O O O O O O O O Hf O Hf Hf O O O O O O Hf Hf O Hf Hf O O O O O O Hf Hf O Hf Hf Hf O O Hf O Hf O O Hf O Hf O O Hf Hf O Hf O O O O O O Hf O O O O Hf O Hf O O O O Te O Dy Te O Te Te O O Dy O Te O O O Te O O O O O", "tags": "01100001000110100010110101011010010101101011100000010111000111101101010122212111112121121221121211112112222111212221222222221211222111221122111111111111111111111111111", "positions_angstrom": [[4.136, 7.156, 6.377], [6.971, 9.032, 12.62], [5.996, 3.797, 10.322], [8.192, 3.64, 8.696], [0.783, 10.255, 6.029], [3.46, 0.611, 9.061], [5.888, 6.121, 8.596], [8.93, 6.983, 13.59], [10.328, 5.417, 7.974], [1.398, 2.364, 6.523], [1.23, 7.497, 5.948], [9.203, 1.388, 17.262], [8.702, 5.353, 13.743], [1.045, 3.868, 6.099], [3.613, 2.5, 10.515], [9.166, 0.664, 8.894], [3.33, 0.616, 7.454], [4.938, 7.411, 8.993], [5.027, 9.17, 18.938], [4.761, 0.127, 6.915], [4.354, 2.787, 18.584], [7.729, 0.772, 17.267], [5.347, 4.935, 7.574], [3.142, 0.881, 12.196], [4.253, 4.158, 8.483], [9.403, 2.407, 15.982], [7.31, 9.97, 7.13], [1.291, 7.252, 9.944], [9.142, 8.046, 10.887], [4.71, 5.647, 6.258], [7.596, 3.468, 10.218], [0.608, 2.029, 7.904], [0.932, 1.259, 5.394], [1.181, 1.393, 10.341], [3.703, 7.352, 7.936], [3.6, 4.986, 10.812], [5.804, 9.42, 7.199], [5.374, 9.048, 12.677], [9.269, 4.251, 12.695], [8.168, 1.87, 6.749], [0.289, 0.878, 9.06], [9.794, 10.191, 6.626], [9.163, 2.764, 13.352], [7.681, 8.709, 11.158], [2.505, 9.528, 10.844], [0.265, 6.257, 5.505], [1.03, 7.616, 7.578], [5.348, 8.243, 6.13], [2.071, 10.156, 7.048], [5.714, 8.797, 8.702], [7.937, 3.423, 7.122], [7.617, 1.941, 10.849], [8.584, 0.428, 7.373], [2.814, 0.978, 10.557], [4.376, 3.806, 10.039], [1.17, 8.886, 10.226], [6.418, 3.913, 6.945], [10.377, 4.962, 6.412], [2.784, 7.264, 5.521], [4.615, 7.341, 10.564], [0.759, 9.824, 8.979], [8.504, 4.315, 11.254], [6.108, 2.832, 13.261], [0.256, 6.779, 8.743], [4.216, 6.21, 11.663], [0.393, 4.512, 12.477], [2.973, 2.084, 6.824], [9.344, 7.378, 9.394], [0.846, 8.879, 5.178], [10.365, 9.088, 11.191], [8.918, 4.305, 6.167], [9.984, 1.951, 14.529], [3.669, 0.506, 24.538], [10.289, 7.504, 23.075], [6.155, 2.255, 22.774], [8.985, 5.616, 20.489], [6.153, 5.754, 22.782], [4.86, 7.594, 20.951], [6.87, 7.001, 17.354], [10.453, 0.325, 17.218], [1.974, 5.54, 19.367], [4.776, 0.597, 17.17], [0.904, 9.252, 22.782], [7.64, 0.318, 20.536], [0.902, 5.755, 22.788], [3.523, 5.966, 20.438], [4.463, 3.982, 20.866], [2.376, 2.255, 24.166], [8.528, 2.266, 20.508], [8.918, 4.003, 24.543], [8.879, 2.26, 22.579], [7.43, 4.27, 20.561], [2.146, 8.214, 14.472], [3.632, 2.262, 22.582], [1.612, 8.013, 17.223], [10.289, 4.004, 23.072], [6.467, 0.289, 18.772], [7.354, 0.147, 12.94], [5.949, 3.993, 19.248], [3.372, 2.117, 20.464], [6.154, 9.253, 22.779], [7.264, 4.314, 17.767], [6.796, 2.198, 19.361], [3.63, 9.252, 22.586], [3.667, 4.004, 24.541], [8.876, 5.753, 22.586], [2.375, 5.753, 24.171], [8.832, 9.121, 20.422], [10.461, 9.147, 19.249], [0.77, 0.618, 19.285], [2.375, 9.253, 24.17], [3.58, 9.4, 20.458], [8.918, 0.507, 24.533], [8.916, 7.504, 24.545], [7.624, 9.253, 24.167], [7.649, 7.279, 20.552], [10.292, 0.505, 23.066], [6.477, 4.003, 24.592], [3.626, 5.753, 22.585], [7.626, 2.255, 24.163], [3.666, 7.503, 24.54], [5.042, 0.505, 23.068], [6.479, 0.506, 24.592], [1.226, 4.003, 24.598], [6.223, 7.568, 19.212], [7.624, 5.753, 24.17], [10.21, 7.308, 20.954], [0.826, 7.207, 19.061], [1.229, 0.505, 24.593], [1.226, 7.506, 24.602], [6.476, 7.505, 24.595], [4.796, 0.657, 20.711], [7.582, 9.087, 18.808], [2.978, 6.939, 12.493], [5.038, 4.004, 23.067], [8.878, 9.25, 22.584], [9.96, 3.907, 20.962], [5.018, 5.851, 19.043], [0.904, 2.256, 22.779], [5.039, 7.502, 23.069], [6.556, 5.206, 15.325], [5.11, 4.459, 14.306], [2.418, 7.79, 20.271], [9.564, 2.03, 18.742], [5.32, 5.675, 12.67], [3.043, 4.133, 13.453], [2.214, 6.342, 14.226], [1.91, 2.251, 19.148], [0.361, 9.318, 15.59], [1.72, 3.085, 12.693], [2.474, 10.318, 15.764], [3.609, 2.071, 16.964], [3.246, 9.144, 17.018], [2.228, 0.393, 20.842], [9.402, 6.94, 12.03], [3.314, 9.336, 12.915], [4.605, 3.104, 15.77], [6.214, 1.419, 12.072], [10.097, 0.384, 14.336], [1.036, 2.6, 14.402], [9.941, 7.511, 14.694], [7.87, 5.633, 16.62], [10.05, 0.648, 20.923], [2.622, 10.059, 18.56], [9.659, 6.132, 18.653], [7.609, 7.96, 13.656], [3.829, 6.025, 15.072]]}, "notes_on_the_results": {"known_limit": "Where our DFT code holds a lanthanide's 4f shell in the core, it uses pslibrary's PAW files with an added f projector. That projector was set by agreement with VASP, so a repeat in VASP isn't wholly independent. "}, "run_times": ["melt and quench of 2 cells with the learned potential PET-MAD, 64 runs (167 atoms): 2,079 to 9,464 s each on 4 vCPUs (AMD EPYC, Intel Xeon).", "r²SCAN relaxation in our DFT code, 127 runs (167 atoms): 166 to 764 s each on 16 vCPUs (AMD EPYC, Intel Xeon).", "HSE06 single point in our DFT code, 4 runs (167 atoms): 463 to 773 s each on 16 vCPUs (AMD EPYC)."]}